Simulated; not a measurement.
{"formula": "LaPI", "space_group": "C2/m", "property": "relaxed structure and formation energy", "method": {"name": "r²SCAN+rVV10", "program": "dft", "known_error": "On layered crystals in our tests, it missed measured formation enthalpies by 0.08 eV per atom and volumes by 1.9% on average. Its competing phases and elements may have used any of our builds. Put on one zero, their energies agreed within 0.13 meV per atom in nine of ten, but about one magnetic run in fifty ended in another state."}, "notes": ["The values with spin–orbit coupling rest on a further run, with no atom moved. All the others leave it out.", "The hull is built from a list of measured and predicted phases of these elements, in the same method. Most of those were relaxed by a learned potential and then loosely by DFT, which in a few left the potential's cell as it was.", "Our list of phases has no other structure of this formula, so none was compared.", "The gap in r²SCAN+rVV10 is typically 20 to 30% too narrow, by our tests."], "structure": {"cell": {"a": 7.808, "b": 4.956, "c": 11.431, "beta": 107.02}, "sites": [["La", "4i", 0.1678, 0, 0.3299], ["P", "4i", 0.4409, 0, 0.5761], ["I", "4i", 0.2574, 0, 0.8507]], "relaxed_in": "r²SCAN+rVV10", "before_relaxation": {"source": "a calculated one from the Alexandria database", "space_group": "C2/m", "cell": {"a": 7.87, "b": 4.987, "c": 12.331, "beta": 107.99}, "sites": [["La", "4i", 0.1657, 0, 0.3427], ["P", "4i", 0.4421, 0, 0.5708], ["I", "4i", 0.2632, 0, 0.8259]]}}, "values": {"formation_energy_eV_per_atom": -1.55, "energy_above_hull_meV_per_atom": 70, "cohesive_energy_eV_per_atom": 4.63, "band_gap_eV": 1.11, "gap_is_direct": false, "least_direct_gap_eV": 1.12, "density_g_per_cm3": 4.66, "volume_Å3_per_atom": 35.25, "magnetic_order": "none", "formation_energy_with_spin_orbit_eV_per_atom": -1.543, "band_gap_with_spin_orbit_eV": 1.1, "least_direct_gap_with_spin_orbit_eV": 1.1, "dimensions_of_bonding": 2, "is_polar": false, "nearest_neighbours_Å": {"P–P": 2.19, "La–P": 2.92, "La–I": 3.36}, "neighbours": {"La": "4 P (2 at 2.92, 1 at 2.93 and 1 at 2.99 Å) and 3 I (1 at 3.36 and 2 at 3.38 Å)", "P": "1 P at 2.19 Å and 4 La (2 at 2.92, 1 at 2.93 and 1 at 2.99 Å)", "I": "3 La (1 at 3.36 and 2 at 3.38 Å)"}, "lowest_mixture_of_other_formulas": [{"formula": "LaI3", "space_group": "Cmcm", "share_of_atoms": 0.444, "formation_energy_eV_per_atom": -1.773, "structure_is_from": "the Materials Project"}, {"formula": "LaP2", "space_group": "Cc", "share_of_atoms": 0.333, "formation_energy_eV_per_atom": -1.285, "structure_is_from": "the Materials Project"}, {"formula": "LaP", "space_group": "Fm-3m", "share_of_atoms": 0.222, "formation_energy_eV_per_atom": -1.819, "structure_is_from": "the Materials Project"}], "energy_above_that_mixture_meV_per_atom": 70}, "notes_on_the_results": {"notes": ["DFT reaches this structure both by itself and after a learned potential has taken the relaxation's first steps. No distortion of lower symmetry was looked for, except any that an order of spins or orbitals brings, so the crystal may be unstable against one.", "Through its 4 P and 3 I, La shares edges with 9 La.", "The strongest bonds, judged by their lengths, form layers, and the shortest contact between those is I–I at 4.25 Å.", "The formation energy is relative to double hcp La, black P (measured enthalpies usually start from red P or else from white P, which lies higher) and solid I₂.", "No moments survive from a start with parallel spins.", "The band gap is indirect, from the zone-boundary point k = (1, 0, 0) to the zone-boundary point k = (1, 0, −0.5). At their nearest, the two edges' k-points lie 0.29 Å⁻¹ apart. The least direct gap lies at the zone-boundary point k = (1, 0, −0.5). Here k is in the reciprocal axes of the conventional cell."]}, "run_times": {"relaxation_and_ground_state": ["The learned potential PET-MAD, first guess at the structure, which DFT may not use (6 atoms): 16 s on 4 vCPUs (AMD EPYC).", "r²SCAN+rVV10 single point, 3 runs (6 atoms): from 10 s (32 k-points) to 18 s (48 k-points, spin-polarised) on 4 vCPUs (Intel Xeon), summing to 43 s.", "r²SCAN+rVV10 relaxation, 3 runs (6 atoms): from 15 s (32 k-points, 2 steps) to 26 s (48 k-points, 7 steps) on 4 vCPUs (Intel Xeon), summing to 61 s.", "r²SCAN+rVV10 relaxation (6 atoms, 192 k-points, 4 steps): 16 s on 16 vCPUs (Intel Xeon).", "r²SCAN+rVV10 single point with band energies, 2 runs (6 atoms, 42 k-points): 13 s (bands at 28 k-points) and 28 s (bands at 107 k-points) on 4 vCPUs (Intel Xeon).", "r²SCAN+rVV10+SOC single point with band energies (6 atoms, 32 k-points, bands at 11 k-points): 5 s on 16 vCPUs (AMD EPYC).", "Together these used 16 vCPU-minutes."]}}